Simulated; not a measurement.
{"material": "amorphous Ta₀.₈Ti₀.₂O₂.₄ on Si", "family": "amorphous insulators on silicon, germanium and other cubic channels", "design": {"channel": "Si", "host": "Ta", "guest": "Ti", "share": 0.2, "nitrogen": 0}, "what": "one periodic stack of amorphous Ta₀.₈Ti₀.₂O₂.₄ and Si(001), with two interfaces", "formula": "Ta24Ti6O88Si88", "method": "A stack is periodic, with two abrupt interfaces on Si(001), and has no native oxide, interlayer, hydrogen or fixed charge. The insulator has just enough extra anions to take the electrons of the faces' cut bonds. The insulator was melted and quenched between the faces by the learned potential PET-MAD, with every mass set to 25 u, under restraints that keep the channel whole, its back bonds free of anions, the anions apart and the film unpolarised. Then r²SCAN relaxed it for up to about eight steps at one k-point, with the channel's inner planes held, and lined up the two sides by the potentials at their atoms. The insulator's edges are medians over 6 cells of the glass alone, which PET-MAD quenched and r²SCAN relaxed. They are from PBE0 with 1/ε∞ of exact exchange, in one snapshot of PET-MAD's zero-point and 300 K vibrations. The channel's edges are HSE06's at r²SCAN's lattice, with the valence edge raised as spin–orbit coupling raises r²SCAN's. The code is our DFT code, but for the channel's lattice and spin–orbit shift and the glass's ε∞, which are VASP's.", "check_against_measurements": {"summary": "This method failed its check, against internal photoemission from one group on 12 channels and photoemission from seven groups on silicon. Between channels, a change in the insulator's conduction edge over the channel's valence edge was 0.68 eV off (root mean square), where 0.5 was allowed and predicting no change gives 0.70. A change of insulator was 0.69 eV off for electrons, against 0.64, and 0.87 for holes, against 0.92. Without silica, both were about twice as far off as predicting no change. Against internal photoemission, the conduction edges of insulators other than silica lay 0.5 eV too low on silicon, on average, and 0.5 eV too high on germanium. Barriers for holes were 0.7 eV too high on average, and Al₂O₃'s and HfO₂'s on silicon 0.9 to 2.3 eV too high. Nine of the alloy channels weren't compared, SiGe among them. The channel's gap, which the barrier for electrons subtracts, is unchecked, as are the density, the permittivity and the bonds.", "properties": {}}, "caveats": ["The potential feels no long-range field, and it sets where the ions near the interface end up, and so the interface's dipole. Melting eight pairs again in r²SCAN moved their mean barriers by up to 0.7 eV, and the standard errors leave that out.", "A stack has a gap if r²SCAN gives it over 0.3 eV at its one k-point. The others are averaged in, and the mean is unsound if they are the majority.", "By our own rule, a cell is partly crystallised if its cations' strongest Bragg peak is over half a perfect crystal's. Glassy ones have 0.15 to 0.4 of it, and some lie between.", "The hybrid's gaps of these glasses can miss those of real films by about 2 eV either way. Silica's is 9.9 eV against a measured 8.9 (Afanas'ev and Stesmans, 2000)."], "against_photoemission": "This very pair wasn't compared. In the check's Ta₂O₅ on Si, the barrier for holes is 0.53 eV above one group's measured value. This design may miss by another amount.", "this_stack": {"electron_barrier_ev": 0.854, "hole_barrier_ev": 3.47, "r2scan_gap_at_one_k_point_ev": 0.51}, "mean_of_all_stacks": {"electron_barrier_ev": 0.523, "hole_barrier_ev": 3.8, "percent_with_a_gap": 90.0}, "partly_crystallised": false, "strongest_bragg_peak_of_the_cations": 0.248, "mean_atom_of_the_channel_faces": {"bonds_to_insulator_anions": 2.0, "bonds_to_insulator_cations": 0.0, "bonds_along_the_face": 0.0, "share_with_under_four_bonds": 0.062}, "largest_force_left_ev_angstrom": 0.092, "quench_ps": 13.8, "structure_from_learned_potential": {"lattice_angstrom": [[10.88, 0.0, 0.0], [0.0, 10.88, 0.0], [0.0, 0.0, 31.36]], "sites_fractional": [["Si", 0.999, 0.9997, 0.4262], ["Si", 0.299, 0.2941, 0.4341], ["Si", 0.9739, 0.4795, 0.4292], ["Si", 0.2766, 0.764, 0.4378], ["Si", 0.4776, 0.9769, 0.4596], ["Si", 0.7728, 0.2684, 0.4305], ["Si", 0.4993, 0.499, 0.4211], ["Si", 0.698, 0.7039, 0.438], ["Si", 0.1335, 0.3782, 0.3919], ["Si", 0.3896, 0.1221, 0.3976], ["Si", 0.1348, 0.8705, 0.392], ["Si", 0.3719, 0.6347, 0.3864], ["Si", 0.6297, 0.3677, 0.3856], ["Si", 0.8731, 0.1256, 0.3866], ["Si", 0.6129, 0.8763, 0.3981], ["Si", 0.8617, 0.6262, 0.3915], ["Si", 0.0067, 0.2526, 0.3469], ["Si", 0.2559, 0.0067, 0.3498], ["Si", 0.9974, 0.7498, 0.3491], ["Si", 0.2483, 0.5031, 0.346], ["Si", 0.4979, 0.2418, 0.347], ["Si", 0.7425, 0.9912, 0.349], ["Si", 0.5042, 0.7579, 0.347], ["Si", 0.7506, 0.5005, 0.345], ["Si", 0.125, 0.125, 0.3036], ["Si", 0.375, 0.375, 0.3036], ["Si", 0.125, 0.625, 0.3036], ["Si", 0.375, 0.875, 0.3036], ["Si", 0.625, 0.125, 0.3036], ["Si", 0.875, 0.375, 0.3036], ["Si", 0.625, 0.625, 0.3036], ["Si", 0.875, 0.875, 0.3036], ["Si", 0.0, 0.0, 0.2602], ["Si", 0.25, 0.25, 0.2602], ["Si", 0.0, 0.5, 0.2602], ["Si", 0.25, 0.75, 0.2602], ["Si", 0.5, 0.0, 0.2602], ["Si", 0.75, 0.25, 0.2602], ["Si", 0.5, 0.5, 0.2602], ["Si", 0.75, 0.75, 0.2602], ["Si", 0.125, 0.375, 0.2168], ["Si", 0.375, 0.125, 0.2168], ["Si", 0.125, 0.875, 0.2168], ["Si", 0.375, 0.625, 0.2168], ["Si", 0.625, 0.375, 0.2168], ["Si", 0.875, 0.125, 0.2168], ["Si", 0.625, 0.875, 0.2168], ["Si", 0.875, 0.625, 0.2168], ["Si", 0.0, 0.25, 0.1735], ["Si", 0.25, 0.0, 0.1735], ["Si", 0.0, 0.75, 0.1735], ["Si", 0.25, 0.5, 0.1735], ["Si", 0.5, 0.25, 0.1735], ["Si", 0.75, 0.0, 0.1735], ["Si", 0.5, 0.75, 0.1735], ["Si", 0.75, 0.5, 0.1735], ["Si", 0.125, 0.125, 0.1301], ["Si", 0.375, 0.375, 0.1301], ["Si", 0.125, 0.625, 0.1301], ["Si", 0.375, 0.875, 0.1301], ["Si", 0.625, 0.125, 0.1301], ["Si", 0.875, 0.375, 0.1301], ["Si", 0.625, 0.625, 0.1301], ["Si", 0.875, 0.875, 0.1301], ["Si", 0.9982, 0.0025, 0.0859], ["Si", 0.2492, 0.2519, 0.0853], ["Si", 0.9964, 0.5022, 0.0875], ["Si", 0.251, 0.7502, 0.0889], ["Si", 0.4981, 0.0035, 0.0865], ["Si", 0.7535, 0.2479, 0.0873], ["Si", 0.5009, 0.4997, 0.0859], ["Si", 0.7487, 0.7509, 0.0851], ["Si", 0.1203, 0.3798, 0.0437], ["Si", 0.3761, 0.1295, 0.0413], ["Si", 0.1317, 0.8784, 0.0465], ["Si", 0.372, 0.6268, 0.0445], ["Si", 0.6327, 0.3753, 0.0446], ["Si", 0.8758, 0.1274, 0.0409], ["Si", 0.6252, 0.8817, 0.0424], ["Si", 0.873, 0.6226, 0.042], ["Si", 0.9836, 0.2735, 0.9985], ["Si", 0.2696, 0.9813, 0.0001], ["Si", 0.0231, 0.7368, 0.0059], ["Si", 0.2196, 0.5304, 0.0024], ["Si", 0.5265, 0.2376, 0.0012], ["Si", 0.7258, 0.0282, 0.9977], ["Si", 0.4727, 0.7768, 0.0041], ["Si", 0.7724, 0.473, 0.9977], ["O", 0.2371, 0.0117, 0.7645], ["O", 0.6143, 0.6905, 0.7618], ["O", 0.5953, 0.593, 0.4462], ["Ti", 0.1647, 0.433, 0.6024], ["Ta", 0.4628, 0.7742, 0.7651], ["Ti", 0.7054, 0.1264, 0.6584], ["O", 0.942, 0.3149, 0.8062], ["O", 0.064, 0.816, 0.5243], ["Ta", 0.3656, 0.3805, 0.9201], ["O", 0.4353, 0.1891, 0.7406], ["O", 0.8381, 0.7784, 0.7716], ["O", 0.1479, 0.7154, 0.7841], ["Ta", 0.6312, 0.7996, 0.6344], ["Ta", 0.0947, 0.6071, 0.7368], ["O", 0.7053, 0.5168, 0.9538], ["O", 0.4998, 0.4967, 0.8995], ["O", 0.9284, 0.6338, 0.5507], ["Ti", 0.3432, 0.6435, 0.6615], ["O", 0.5486, 0.6919, 0.8672], ["O", 0.2239, 0.0368, 0.8665], ["O", 0.0833, 0.2653, 0.8733], ["O", 0.0538, 0.2207, 0.9574], ["O", 0.2708, 0.4731, 0.9573], ["O", 0.1649, 0.055, 0.5333], ["Ta", 0.8866, 0.6156, 0.6073], ["O", 0.0115, 0.5426, 0.4739], ["O", 0.4721, 0.746, 0.6371], ["Ta", 0.1345, 0.1259, 0.9118], ["Ta", 0.8531, 0.9226, 0.8038], ["Ta", 0.6249, 0.642, 0.9204], ["O", 0.7384, 0.7396, 0.4862], ["O", 0.9835, 0.0033, 0.4756], ["O", 0.9608, 0.82, 0.9696], ["O", 0.2116, 0.0299, 0.9562], ["O", 0.1215, 0.6355, 0.9866], ["O", 0.2267, 0.2761, 0.8014], ["Ta", 0.6337, 0.4451, 0.6633], ["Ti", 0.2737, 0.1814, 0.7568], ["Ta", 0.5761, 0.1045, 0.7652], ["O", 0.0817, 0.0284, 0.6752], ["O", 0.4823, 0.3152, 0.9597], ["O", 0.8284, 0.9259, 0.5406], ["Ta", 0.0986, 0.3691, 0.8268], ["O", 0.6244, 0.2806, 0.6484], ["Ta", 0.4003, 0.601, 0.8553], ["O", 0.0435, 0.9442, 0.5978], ["O", 0.8082, 0.5222, 0.7824], ["O", 0.729, 0.7327, 0.5878], ["O", 0.25, 0.251, 0.4803], ["O", 0.9973, 0.0153, 0.9065], ["O", 0.4863, 0.5242, 0.6682], ["O", 0.66, 0.9651, 0.6449], ["O", 0.2929, 0.2319, 0.912], ["O", 0.7948, 0.3707, 0.5516], ["O", 0.4095, 0.61, 0.7977], ["O", 0.9358, 0.1453, 0.5454], ["O", 0.0398, 0.8675, 0.8228], ["Ta", 0.082, 0.6428, 0.5161], ["O", 0.8675, 0.1466, 0.6521], ["O", 0.878, 0.3733, 0.9836], ["O", 0.7764, 0.9783, 0.9525], ["O", 0.2239, 0.7804, 0.642], ["O", 0.4028, 0.4023, 0.4448], ["O", 0.303, 0.4497, 0.8644], ["O", 0.879, 0.3688, 0.4414], ["Ta", 0.2815, 0.1734, 0.5346], ["O", 0.3753, 0.8466, 0.8135], ["O", 0.0986, 0.4671, 0.7684], ["Ta", 0.7839, 0.2184, 0.5351], ["O", 0.4812, 0.0998, 0.8185], ["O", 0.4672, 0.9439, 0.8962], ["O", 0.9485, 0.7529, 0.6381], ["O", 0.228, 0.3039, 0.5671], ["O", 0.7233, 0.0211, 0.792], ["Ti", 0.5278, 0.0346, 0.5484], ["O", 0.5911, 0.9427, 0.4953], ["O", 0.2851, 0.5215, 0.6242], ["O", 0.0829, 0.8105, 0.7146], ["O", 0.7067, 0.7151, 0.6816], ["O", 0.6854, 0.2611, 0.7774], ["Ta", 0.0812, 0.8645, 0.6508], ["O", 0.7575, 0.7429, 0.9187], ["O", 0.7137, 0.4634, 0.7159], ["O", 0.6535, 0.1375, 0.5646], ["O", 0.5685, 0.886, 0.5722], ["O", 0.9726, 0.0032, 0.7644], ["O", 0.3991, 0.1099, 0.5748], ["O", 0.0919, 0.2944, 0.6381], ["O", 0.9328, 0.6095, 0.7143], ["Ta", 0.0043, 0.975, 0.5405], ["O", 0.3744, 0.8661, 0.4563], ["O", 0.2634, 0.702, 0.8727], ["O", 0.8197, 0.9013, 0.8609], ["O", 0.1618, 0.5406, 0.5526], ["O", 0.9142, 0.2933, 0.7178], ["Ta", 0.0247, 0.1986, 0.679], ["O", 0.0018, 0.7506, 0.8931], ["O", 0.3708, 0.8754, 0.9882], ["Ta", 0.3853, 0.986, 0.8511], ["Ta", 0.7686, 0.6421, 0.7387], ["O", 0.1633, 0.2224, 0.7183], ["O", 0.0665, 0.5396, 0.8467], ["Ta", 0.8218, 0.3532, 0.7645], ["O", 0.5243, 0.9358, 0.7521], ["O", 0.2123, 0.5812, 0.6971], ["O", 0.5219, 0.7098, 0.9605], ["O", 0.4226, 0.0777, 0.497], ["O", 0.3786, 0.7383, 0.717], ["O", 0.7311, 0.2125, 0.4763], ["O", 0.214, 0.6859, 0.4756], ["Ta", 0.1029, 0.7065, 0.8504], ["Ta", 0.8864, 0.8826, 0.9189], ["O", 0.7455, 0.5172, 0.626], ["Ti", 0.7018, 0.8305, 0.5341], ["Ta", 0.1101, 0.8998, 0.766], ["O", 0.6232, 0.1322, 0.9855], ["O", 0.6716, 0.1141, 0.7125], ["O", 0.0138, 0.5111, 0.6188]]}, "structure_after_r2scan": {"lattice_angstrom": [[10.88, 0.0, 0.0], [0.0, 10.88, 0.0], [0.0, 0.0, 31.36]], "sites_fractional": [["Si", 0.9997, 0.9999, 0.4239], ["Si", 0.2997, 0.2942, 0.4337], ["Si", 0.973, 0.4744, 0.4261], ["Si", 0.2829, 0.7638, 0.4378], ["Si", 0.4839, 0.977, 0.4546], ["Si", 0.7752, 0.266, 0.4313], ["Si", 0.4997, 0.497, 0.4218], ["Si", 0.6998, 0.6979, 0.4353], ["Si", 0.1352, 0.3763, 0.3913], ["Si", 0.3902, 0.1232, 0.3981], ["Si", 0.1371, 0.867, 0.3925], ["Si", 0.3738, 0.6325, 0.3866], ["Si", 0.6301, 0.3652, 0.387], ["Si", 0.8716, 0.1256, 0.3857], ["Si", 0.6143, 0.8719, 0.3983], ["Si", 0.861, 0.6211, 0.39], ["Si", 0.0069, 0.2525, 0.3464], ["Si", 0.2564, 0.0065, 0.3498], ["Si", 0.9971, 0.7484, 0.3488], ["Si", 0.2486, 0.5032, 0.3458], ["Si", 0.4988, 0.2416, 0.3471], ["Si", 0.7413, 0.9895, 0.3485], ["Si", 0.5036, 0.7566, 0.3466], ["Si", 0.7477, 0.4969, 0.3445], ["Si", 0.125, 0.125, 0.3036], ["Si", 0.375, 0.375, 0.3036], ["Si", 0.125, 0.625, 0.3036], ["Si", 0.375, 0.875, 0.3036], ["Si", 0.625, 0.125, 0.3036], ["Si", 0.875, 0.375, 0.3036], ["Si", 0.625, 0.625, 0.3036], ["Si", 0.875, 0.875, 0.3036], ["Si", 0.0, 0.0, 0.2602], ["Si", 0.25, 0.25, 0.2602], ["Si", 0.0, 0.5, 0.2602], ["Si", 0.25, 0.75, 0.2602], ["Si", 0.5, 0.0, 0.2602], ["Si", 0.75, 0.25, 0.2602], ["Si", 0.5, 0.5, 0.2602], ["Si", 0.75, 0.75, 0.2602], ["Si", 0.125, 0.375, 0.2168], ["Si", 0.375, 0.125, 0.2168], ["Si", 0.125, 0.875, 0.2168], ["Si", 0.375, 0.625, 0.2168], ["Si", 0.625, 0.375, 0.2168], ["Si", 0.875, 0.125, 0.2168], ["Si", 0.625, 0.875, 0.2168], ["Si", 0.875, 0.625, 0.2168], ["Si", 0.0, 0.25, 0.1735], ["Si", 0.25, 0.0, 0.1735], ["Si", 0.0, 0.75, 0.1735], ["Si", 0.25, 0.5, 0.1735], ["Si", 0.5, 0.25, 0.1735], ["Si", 0.75, 0.0, 0.1735], ["Si", 0.5, 0.75, 0.1735], ["Si", 0.75, 0.5, 0.1735], ["Si", 0.125, 0.125, 0.1301], ["Si", 0.375, 0.375, 0.1301], ["Si", 0.125, 0.625, 0.1301], ["Si", 0.375, 0.875, 0.1301], ["Si", 0.625, 0.125, 0.1301], ["Si", 0.875, 0.375, 0.1301], ["Si", 0.625, 0.625, 0.1301], ["Si", 0.875, 0.875, 0.1301], ["Si", 0.9977, 0.0025, 0.0861], ["Si", 0.2492, 0.2515, 0.0853], ["Si", 0.997, 0.5011, 0.087], ["Si", 0.2494, 0.7512, 0.0887], ["Si", 0.498, 0.0034, 0.0864], ["Si", 0.7521, 0.2482, 0.087], ["Si", 0.5004, 0.4996, 0.0862], ["Si", 0.7485, 0.7506, 0.0854], ["Si", 0.1199, 0.3764, 0.0428], ["Si", 0.3746, 0.1286, 0.0409], ["Si", 0.1277, 0.8778, 0.0458], ["Si", 0.3713, 0.6264, 0.0448], ["Si", 0.6288, 0.3744, 0.0439], ["Si", 0.8745, 0.1259, 0.0408], ["Si", 0.6249, 0.8802, 0.0424], ["Si", 0.8714, 0.6225, 0.042], ["Si", 0.979, 0.2721, 0.9981], ["Si", 0.2664, 0.9808, 0.0005], ["Si", 0.0211, 0.7346, 0.0052], ["Si", 0.2196, 0.5298, 0.0032], ["Si", 0.5263, 0.2336, 0.0005], ["Si", 0.7262, 0.0248, 0.9978], ["Si", 0.4698, 0.7781, 0.0049], ["Si", 0.77, 0.4733, 0.9985], ["O", 0.2266, 0.9979, 0.7637], ["O", 0.6029, 0.6811, 0.7557], ["O", 0.595, 0.5912, 0.4473], ["Ti", 0.1571, 0.4196, 0.5973], ["Ta", 0.4508, 0.7608, 0.7617], ["Ti", 0.6866, 0.116, 0.651], ["O", 0.9185, 0.2997, 0.8018], ["O", 0.054, 0.8097, 0.5166], ["Ta", 0.3636, 0.3787, 0.9203], ["O", 0.4174, 0.1747, 0.7359], ["O", 0.8252, 0.7654, 0.7681], ["O", 0.1381, 0.6986, 0.7804], ["Ta", 0.6212, 0.7868, 0.6281], ["Ta", 0.0851, 0.594, 0.7324], ["O", 0.7017, 0.5199, 0.9551], ["O", 0.4981, 0.5002, 0.9006], ["O", 0.9291, 0.6253, 0.5463], ["Ti", 0.3338, 0.6299, 0.6578], ["O", 0.5424, 0.6917, 0.8666], ["O", 0.2238, 0.0372, 0.8664], ["O", 0.0699, 0.2533, 0.8692], ["O", 0.041, 0.2165, 0.9556], ["O", 0.2756, 0.4757, 0.9579], ["O", 0.1684, 0.0425, 0.53], ["Ta", 0.8774, 0.5987, 0.6007], ["O", 0.0178, 0.5452, 0.469], ["O", 0.4628, 0.7308, 0.6323], ["Ta", 0.1275, 0.1217, 0.9116], ["Ta", 0.8407, 0.9121, 0.7997], ["Ta", 0.6181, 0.6405, 0.9205], ["O", 0.7461, 0.737, 0.4831], ["O", 0.9805, 0.0098, 0.4733], ["O", 0.9612, 0.8106, 0.9663], ["O", 0.2052, 0.0288, 0.9567], ["O", 0.1208, 0.6331, 0.9872], ["O", 0.208, 0.2645, 0.797], ["Ta", 0.6207, 0.4356, 0.6575], ["Ti", 0.257, 0.1676, 0.753], ["Ta", 0.561, 0.092, 0.7592], ["O", 0.0571, 0.0097, 0.671], ["O", 0.4822, 0.3066, 0.9577], ["O", 0.8282, 0.9215, 0.5394], ["Ta", 0.0741, 0.3525, 0.8217], ["O", 0.6073, 0.2719, 0.6431], ["Ta", 0.3972, 0.5981, 0.8539], ["O", 0.0476, 0.9258, 0.5927], ["O", 0.791, 0.5094, 0.7769], ["O", 0.7243, 0.7223, 0.5826], ["O", 0.249, 0.2476, 0.4797], ["O", 0.996, 0.0055, 0.9051], ["O", 0.4736, 0.5137, 0.6661], ["O", 0.6472, 0.9502, 0.6417], ["O", 0.2746, 0.238, 0.9146], ["O", 0.8017, 0.364, 0.5533], ["O", 0.4069, 0.6012, 0.7958], ["O", 0.9391, 0.1382, 0.5461], ["O", 0.0308, 0.85, 0.8187], ["Ta", 0.0874, 0.6375, 0.5118], ["O", 0.8483, 0.1366, 0.6461], ["O", 0.875, 0.3741, 0.984], ["O", 0.7779, 0.9725, 0.9525], ["O", 0.2149, 0.7633, 0.6392], ["O", 0.402, 0.4028, 0.4465], ["O", 0.3124, 0.443, 0.8635], ["O", 0.8811, 0.3666, 0.4437], ["Ta", 0.2844, 0.1615, 0.5316], ["O", 0.3715, 0.8356, 0.8119], ["O", 0.0782, 0.4541, 0.7641], ["Ta", 0.7874, 0.2123, 0.5361], ["O", 0.4727, 0.0931, 0.8139], ["O", 0.4654, 0.9462, 0.8924], ["O", 0.9401, 0.7348, 0.6333], ["O", 0.2301, 0.2896, 0.5664], ["O", 0.7109, 0.0086, 0.7861], ["Ti", 0.5303, 0.0287, 0.5456], ["O", 0.5959, 0.9412, 0.493], ["O", 0.2749, 0.5087, 0.621], ["O", 0.0745, 0.7946, 0.7108], ["O", 0.6977, 0.7012, 0.6761], ["O", 0.6668, 0.2503, 0.772], ["Ta", 0.0705, 0.8465, 0.6458], ["O", 0.7524, 0.7413, 0.9164], ["O", 0.7063, 0.4506, 0.7092], ["O", 0.6573, 0.1284, 0.5661], ["O", 0.5646, 0.875, 0.5679], ["O", 0.9631, 0.9898, 0.7615], ["O", 0.4003, 0.0966, 0.5729], ["O", 0.0789, 0.2778, 0.6342], ["O", 0.9225, 0.5989, 0.71], ["Ta", 0.0034, 0.9685, 0.536], ["O", 0.3772, 0.867, 0.4571], ["O", 0.2527, 0.6927, 0.8696], ["O", 0.8174, 0.9002, 0.8576], ["O", 0.1556, 0.5272, 0.5494], ["O", 0.8998, 0.2763, 0.7134], ["Ta", 0.0079, 0.1822, 0.6738], ["O", 0.9931, 0.7385, 0.8895], ["O", 0.3683, 0.876, 0.9881], ["Ta", 0.3795, 0.9803, 0.8476], ["Ta", 0.7581, 0.6318, 0.7331], ["O", 0.1453, 0.2006, 0.7141], ["O", 0.0589, 0.5212, 0.8438], ["Ta", 0.8025, 0.3412, 0.758], ["O", 0.5103, 0.9247, 0.7479], ["O", 0.2057, 0.562, 0.6945], ["O", 0.5209, 0.7134, 0.9609], ["O", 0.4298, 0.0787, 0.4952], ["O", 0.3637, 0.7264, 0.7142], ["O", 0.7345, 0.2091, 0.4776], ["O", 0.2287, 0.683, 0.4772], ["Ta", 0.0929, 0.6905, 0.8471], ["Ta", 0.8815, 0.8746, 0.9169], ["O", 0.7292, 0.5076, 0.6194], ["Ti", 0.7021, 0.8254, 0.5296], ["Ta", 0.0996, 0.8845, 0.7623], ["O", 0.6243, 0.1289, 0.9851], ["O", 0.6533, 0.1058, 0.7058], ["O", 0.0028, 0.4935, 0.6144]]}, "definitions": "The barrier for holes is the channel's valence edge less the insulator's, and that for electrons is the insulator's conduction edge less the channel's. By our own rule, the glass's valence edge passes over one filled level for every 20 anions, which in oxides usually puts it 0.2 to 0.7 eV under the highest, and with nitrogen can put it further. Its conduction edge passes over up to as many empty levels that are spread over fewer than ten atoms.", "run_times": ["r²SCAN and HSE06 on the channel's crystal in our DFT code (8 atoms): 26 s on 16 vCPUs (Intel Xeon).", "melt, quench and vibrations of the glass with PET-MAD, 6 runs (102 atoms): 1,696 to 1,771 s each on 4 vCPUs (AMD EPYC).", "r²SCAN relaxation of the glass in our DFT code, 6 runs (102 atoms): 335 to 1,285 s each on 16 vCPUs (AMD EPYC, Intel Xeon).", "levels of the glass in our DFT code, once with HSE06 and twice with dielectric-dependent PBE0, 6 runs (102 atoms): 290 to 463 s each on 16 vCPUs (AMD EPYC, Intel Xeon).", "melt and quench of the insulator on the channel with PET-MAD, 10 runs (206 atoms): 514 to 910 s each on 16 vCPUs (AMD EPYC, Intel Xeon).", "r²SCAN relaxation of the stack in our DFT code, 10 runs (206 atoms): 145 to 740 s each on 16 vCPUs (AMD EPYC, Intel Xeon)."]}